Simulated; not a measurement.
{"formula": "Mn2GeC", "space_group": "P6_3/mmc", "property": "surface energy and work function", "of": {"face": "(0 0 0 1)", "termination": "half a plane of Ge, with Mn at 1.93 Å beneath it as cut"}, "method": {"name": "r²SCAN on a slab", "program": "dft", "known_error": "In our r²SCAN tests on four faces of Fe and Ni, work functions were 0.25 to 1.0 eV too low, and Fe's mean surface energy matched measurement; other magnets' are untested."}, "notes": ["The slab was started in the crystal's magnetic order, and no other was tried at the face.", "The surface stress is rough: in our test on one face of a metal, it went from 0.8 to 1.9 N/m with the mesh and the thickness.", "The moments are sizes, for each element's outermost atoms, however deep those lie. Each is within a sphere whose radius is about 0.4 of its atom's shortest bond, so a change in that bond at the face changes the value by that alone.", "The cut leaves half of one plane on each side, and a face that ends in a whole plane can have very different values.", "The cut breaks 39.6 Mn–Ge (2.58 Å) bonds per nm², for the two new faces together.", "The slab is bare and stoichiometric. A learned potential (PET-OMat) chose its cut and starting positions, from which r²SCAN relaxed it. A reconstruction may have been missed, and no other thickness was tried.", "The remaining notes are on the crystal's structure and ground state.", "r²SCAN can give a metal moments that are too large, or that the real one lacks, and can choose the wrong order."], "structure": {"cell": {"a": 2.958, "c": 11.844}, "sites": [["Mn", "4f", "1/3", "2/3", 0.5872], ["Ge", "2c", "1/3", "2/3", 0.25], ["C", "2a", 0, 0, 0]], "relaxed_in": "r²SCAN", "starting_structure": "a calculated one, made by putting other elements into a structure from the Materials Project or the Crystallography Open Database and relaxing it with the learned potential PET-OMat", "slab": {"atoms": 16, "thickness_A": 11.8, "surface_cell": {"a": 2.96, "b": 5.12, "gamma": 90.0}}}, "values": {"surface_energy_J_per_m2": 1.87, "work_function_eV": 5.18, "tensile_surface_stress_averaged_over_directions_N_per_m": 1.5, "outer_atoms_move_out_from_slab_middle_A": {"Ge": 0.01}, "moment_within_spheres_of_topmost_atoms_μB": {"Mn": 2.33}, "their_moment_within_spheres_in_the_crystal_μB": {"Mn": 2.1}}, "ground_state": {"method": "r²SCAN", "program": "dft", "energy_above_hull_meV_per_atom": 69, "magnetic_order": "antiferromagnetic"}, "notes_on_the_results": {"notes": ["Another cut of this face gives 1.75 J/m², as the mean of its two sides."]}, "run_times": {"this_property": ["The learned potential PET-OMat, first guess at the structure, which DFT may not use (8 atoms): 6 s on 4 vCPUs (AMD EPYC).", "The learned potential PET-OMat, screening and relaxations of candidate slabs, 3 runs (at most 96 atoms): from 17 s (1 face) to 3.4 min (13 faces) on 16 vCPUs (AMD EPYC), summing to 5.1 min.", "r²SCAN relaxation in a fixed cell, 4 runs (spin-polarised, cell with vacuum): from 21 s (8 atoms, 169 k-points, 4 steps) to 2.7 min (32 atoms, 52 k-points, 6 steps) on 16 vCPUs, summing to 6.3 min.", "r²SCAN single point, 7 runs (spin-polarised): from 37 s (8 atoms, 2,166 k-points) to 6.3 min (40 atoms, 95 k-points, cell with vacuum) on 16 vCPUs (Intel Xeon), summing to 19 min.", "r²SCAN single point (8 atoms, 361 k-points, spin-polarised, cell with vacuum): 31 s on 4 vCPUs (Intel Xeon).", "Together these used 8.1 vCPU-hours.", "These runs were for 4 cuts of its faces together."]}}